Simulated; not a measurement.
{"material": "amorphous Sb₄₇Se₂₉Te₂₄", "nominal_atomic_percent": {"Sb": 47.0, "Se": 29.0, "Te": 24.0}, "how_its_cells_were_made": "A learned potential (a NEP) cooled 6 melts of about 100 atoms (starting temperature 1200 K) at 0.7 to 2.1 K/ps, under 0.3 GPa, and another, PET-MAD, annealed them. VASP, in r²SCAN+rVV10 without spin, then relaxed each glass's atoms and volume at 0 K. The melts were cooled under a load, which was chosen to bring six trial glasses near their measured densities. So fast a quench leaves more disorder than a real glass has, and the composition may really crystallise or unmix.", "cell": "Number 6 of 6. One cell's values scatter about the glass's.", "atoms_in_the_cell": {"Sb": 48, "Se": 29, "Te": 24}, "structure": {"method": "A learned potential's quench, last relaxed in r²SCAN+rVV10 by our DFT code.", "cubic_cell_side_angstrom": 14.904, "positions_angstrom": {"Sb": [[5.64, 2.07, 3.42], [8.53, 2.42, 2.99], [7.45, 10.93, 4.18], [1.29, 10.91, 6.69], [5.91, 3.3, 10.28], [8.33, 7.44, 5.73], [10.05, 6.85, 2.29], [0.96, 6.89, 11.34], [5.04, 5.29, 1.58], [0.49, 5.43, 0.35], [9.9, 7.93, 9.05], [8.72, 2.18, 10.45], [1.86, 14.54, 8.48], [5.15, 5.04, 7.94], [9.94, 7.09, 13.15], [13.46, 12.56, 4.52], [14.12, 10.25, 13.88], [2.62, 7.71, 7.02], [9.34, 4.04, 8.17], [12.99, 3.73, 6.65], [5.42, 0.08, 1.26], [4.83, 12.9, 3.23], [2.21, 14.13, 3.64], [1.99, 4.6, 4.47], [12.02, 10.24, 7.76], [13.84, 7.14, 9.19], [12.86, 3.78, 12.52], [10.63, 10.13, 1.43], [0.15, 3.61, 10.51], [1.99, 2.17, 12.29], [11.28, 14.47, 12.91], [13.66, 6.14, 2.71], [8.17, 12.58, 10.85], [4.72, 13.02, 10.99], [5.32, 0.79, 7.26], [1.72, 8.07, 0.97], [11.2, 14.3, 8.76], [5.96, 8.65, 8.93], [9.73, 13.78, 3.79], [11.46, 1.27, 3.82], [9.31, 3.2, 0.28], [11.44, 1.16, 0.44], [2.58, 3.72, 8.33], [7.81, 10.51, 12.87], [13.85, 11.16, 9.84], [2.59, 12.47, 14.34], [5.82, 9.65, 0.68], [6.38, 5.2, 12.45]], "Se": [[1.04, 6.97, 3.78], [0.95, 11.88, 3.51], [1.74, 9.52, 13.59], [5.21, 12.92, 13.54], [10.64, 6.85, 6.69], [0.9, 5.26, 7.09], [9.56, 9.36, 4.44], [8.57, 5.49, 3.86], [13.0, 8.93, 10.94], [14.85, 13.1, 7.3], [8.5, 0.09, 1.72], [6.32, 0.03, 4.97], [3.6, 11.15, 1.55], [11.06, 1.91, 6.33], [10.72, 12.25, 10.41], [8.95, 4.72, 12.37], [8.15, 9.79, 8.04], [8.19, 8.27, 11.58], [1.16, 10.0, 9.15], [2.89, 3.93, 1.96], [4.13, 7.25, 0.03], [3.19, 6.87, 9.43], [7.99, 6.05, 9.11], [4.15, 1.46, 10.88], [11.15, 5.01, 0.79], [13.82, 6.27, 13.26], [13.87, 0.18, 4.04], [4.63, 9.56, 6.96], [11.49, 1.37, 11.03]], "Te": [[11.79, 12.72, 2.06], [13.96, 3.44, 3.93], [14.51, 12.83, 14.83], [2.49, 0.15, 0.91], [8.5, 14.32, 13.1], [4.99, 10.18, 11.17], [14.06, 1.82, 8.49], [10.73, 12.47, 6.51], [4.3, 6.17, 5.23], [4.08, 13.03, 7.54], [2.83, 1.8, 6.19], [2.69, 4.88, 12.68], [7.04, 3.46, 6.44], [10.7, 10.41, 13.55], [7.98, 7.27, 0.34], [8.46, 0.12, 8.48], [13.86, 9.43, 5.82], [7.9, 11.61, 1.45], [5.69, 8.85, 3.41], [11.77, 5.5, 10.14], [1.87, 13.44, 11.23], [5.67, 3.35, 14.47], [13.96, 2.32, 14.79], [13.55, 9.14, 1.57]]}}, "density": {"method": "The volume that VASP's r²SCAN+rVV10 gave after the learned potential's quench.", "known_error": "It was about 4% under the measured density in 32 chalcogenide glasses and films.", "g_per_cm3": 5.62}, "thermal_conductivity": {"method": "Calculated by the harmonic theory of Allen and Feldman, in r²SCAN+rVV10 without spin, by our plane-wave PAW DFT code. That relaxed the cell's atoms again at its volume, to 0.003 eV/Å, and found its force constants by perturbation theory, at 300 eV and Γ. They were interpolated to 4×4×4 wavevectors, with the long-ranged forces of the Born charges. A mode's diffusivity sums its couplings to the others by the heat flux, and we gave that sum's delta function a Gaussian's standard deviation of 0.29 meV, which is four spacings of the lower half of the modes. The modes have Bose–Einstein statistics, and the structure is frozen at every temperature. Anharmonicity, the long free paths of sound waves, any electrons' heat and a film's interfaces are left out.", "known_error": "It usually reads low, and it failed its check on changes. For about 35 chalcogenide glasses and films at room temperature, it gave a median of about 0.75 of the measured value, and 0.6 to 1.15 for eight in ten. Most bulk selenides read about 0.7, as did Ge₂Sb₂Te₅, the best-measured film, while one laboratory's films and two Te-rich glasses mostly read high. It followed the changes among bulk Ge–Ga–Se glasses, but among like tellurides it did worse than assuming none. Other temperatures are unchecked, and many such glasses soften or crystallise below 600 K.", "cautions": ["Some of these results are doubtful; see the notes after them."], "at_300_k_w_per_m_k": 0.168, "along_x_y_and_z_at_300_k_w_per_m_k": [0.179, 0.161, 0.165], "by_temperature_w_per_m_k": {"100 K": 0.155, "150 K": 0.163, "200 K": 0.166, "250 K": 0.168, "300 K": 0.168, "400 K": 0.169, "500 K": 0.17, "600 K": 0.17}, "notes_on_the_results": {"cautions": ["In this cell, some interpolated modes away from Γ are imaginary, and are left out."]}}, "dielectric_response": {"method": "Perturbation theory in r²SCAN+rVV10 by our DFT code, on one shifted k-point, with the ions' part from the harmonic modes at Γ. One soft mode can dominate that part in a cell.", "known_error": "These weren't checked against measurements, and defect levels in a quenched cell's gap can inflate them. In 99 chalcogenide cells the electronic constant was a median 6% above that of a method in VASP, and the static one 9%. In this cell, the program warned that the k-points may be too few for this response.", "electronic_dielectric_constant": 17.3, "static_dielectric_constant": 43.7, "mean_born_charges_e": {"Sb": 2.77, "Se": -2.75, "Te": -2.22}}, "notes_on_the_results": {"remarks": ["2 of the 6 melts showed Bragg peaks at first, and ended amorphous only when cooled again, faster."]}, "run_times": ["r²SCAN+rVV10 relaxation, perturbation theory with a field and Allen–Feldman sums in our DFT code (101 atoms): 3,453 s on 16 vCPUs (AMD EPYC)."]}